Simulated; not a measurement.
{"material": "amorphous Si₇₃Ca₂₇ oxide", "family": "silicate glasses and oxynitrides", "design": {"base": "Si", "second": "Ca", "second_percent": 27, "third": null, "third_percent": 0, "fourth": null, "fourth_percent": 0, "nitrogen": 0}, "nominal_atomic_percent": {"Ca": 9.89, "O": 63.37, "Si": 26.74}, "method": "One cell of this glass, which learned potentials quenched from the melt and DFT then relaxed. One cell's values scatter about the glass's. Springs kept the hot anions from pairing. So fast a quench leaves more disorder than a real glass has, and the composition may really crystallise or unmix. VASP then calculated the cells in r²SCAN+rVV10 at one k-point, without spin. A cell counts as relaxed if no force is over 0.15 eV/Å. A learned potential proposes how the ions follow a strain or a field, and directions in which it slides are pinned. That can leave one cell's modulus a fifth too high. The moduli are Voigt's averages, an upper bound. Neighbours are counted within 1.32 times the cation's usual distance to its three nearest anions, and their means are over the cations. The mean bond length averages each kind of bond's median. The formation energy is from the elements' crystals and molecules, whose runs had their own cutoff and k-meshes, with no correction. The electrons' responses are plain r²SCAN's. The spectrum is of independent electrons on a finer mesh, with the empty bands raised by HSE06's shift. Tauc's line is fitted where α is 30,000 to 200,000 per cm, and no gap is given where it ends well below the cells' lowest transitions. The index is at 633 nm, from ε∞ in a finite field, with that spectrum's dispersion.", "check_against_measurements": {"summary": "Against measurements on dense films and bulk glasses of oxides and oxynitrides, this method's mean error, and its root-mean-square error in a change, were: density 1% low and 5% (45 cases); Young's modulus 18% low and 21% (29 cases); index 1% high and 3% (34 cases); dielectric constant κ 3% low and 37% (76 cases); Tauc gap 13% low and 23% (31 cases, and 1 with no value). Over amorphous materials of all sorts, they were 1% high and 2% for 50 bond lengths, and 1% high and 13% for 53 coordination numbers. No formation energy or thermal conductivity was compared.", "properties": {"density": {"bar": "met", "least_change_taken_as_resolved": "12%"}, "Young's modulus": {"bar": "missed, with an error in a change of 21% (23% among films), against a bar of 11% and 64% for predicting no change", "least_change_taken_as_resolved": "26%"}, "refractive index": {"bar": "missed, with an error in a change of 4.1% among films, against a bar of 3.5% and 19% for predicting no change", "least_change_taken_as_resolved": "7%"}, "dielectric constant κ": {"bar": "missed, with an error in a change of 37% (45% among films), against a bar of 15% and 90% for predicting no change", "least_change_taken_as_resolved": "57%"}, "Tauc gap": {"bar": "missed, with an error in a change of 23%, against a bar of 9% and 39% for predicting no change", "least_change_taken_as_resolved": "26%"}, "mean bond length": {"bar": "missed, with an error in a change of 2.7% among films, against a bar of 2% and 22% for predicting no change", "least_change_taken_as_resolved": "4%"}, "mean coordination number": {"bar": "missed, with an error in a change of 13% (15% among films), against a bar of 10% and 69% for predicting no change", "least_change_taken_as_resolved": "17%"}}}, "atoms_in_the_cell": {"Ca": 10, "O": 64, "Si": 27}, "density_g_per_cm3": 2.688, "youngs_modulus_gpa": 76.127, "mean_coordination": 4.568, "mean_bond_length_angstrom": 1.915, "formation_energy_ev_per_atom": -3.067, "static_dielectric_constant": 7.258, "refractive_index": 1.591, "tauc_gap_ev": 6.601, "bulk_modulus_gpa": 52.317, "shear_modulus_gpa": 30.27, "electronic_dielectric_constant": 2.495, "hse06_gap_between_levels_at_gamma_ev": 5.714, "failures": [], "structure_from_the_learned_potential": {"cubic_cell_side_angstrom": 11.073, "positions_angstrom": {"Ca": [[6.462, 4.688, 0.671], [5.164, 10.944, 8.498], [10.688, 2.073, 7.362], [4.197, 4.793, 3.9], [3.166, 2.32, 5.998], [1.974, 5.305, 7.406], [3.252, 5.367, 0.272], [7.856, 7.299, 2.468], [8.501, 3.451, 3.976], [7.257, 0.507, 5.515]], "O": [[4.846, 4.474, 10.047], [7.152, 0.311, 0.654], [4.915, 6.387, 5.552], [7.346, 7.337, 5.509], [0.296, 0.244, 5.897], [3.738, 3.912, 7.6], [4.811, 7.374, 8.073], [6.67, 2.339, 2.432], [1.736, 1.807, 7.974], [2.724, 10.272, 6.322], [2.377, 10.656, 1.686], [7.13, 10.536, 7.62], [10.866, 8.526, 2.317], [7.777, 3.315, 10.689], [4.884, 0.518, 6.193], [8.989, 1.449, 2.045], [8.302, 1.378, 8.793], [8.523, 10.053, 9.863], [1.147, 6.994, 3.914], [10.443, 4.365, 4.659], [10.249, 2.605, 9.805], [3.372, 6.237, 2.525], [1.724, 3.053, 10.359], [9.494, 1.636, 4.985], [2.752, 7.644, 6.537], [0.093, 0.566, 3.143], [4.081, 7.744, 10.73], [3.804, 10.471, 3.925], [6.133, 9.268, 10.615], [10.261, 7.385, 11.029], [9.331, 6.271, 6.835], [10.923, 4.829, 11.039], [6.747, 5.206, 4.045], [11.006, 0.098, 0.634], [4.523, 0.982, 1.918], [9.845, 10.862, 7.634], [11.009, 4.488, 7.841], [8.59, 5.656, 1.064], [7.301, 2.74, 5.833], [1.206, 9.038, 0.039], [6.762, 5.12, 6.802], [8.177, 9.013, 1.259], [2.101, 0.387, 10.24], [9.263, 8.921, 6.369], [3.061, 9.1, 8.653], [1.279, 6.679, 1.263], [0.638, 9.098, 7.468], [4.935, 8.987, 5.886], [2.177, 4.483, 5.326], [9.128, 5.787, 9.425], [1.044, 2.362, 4.716], [5.986, 7.024, 1.22], [2.533, 6.435, 9.25], [4.46, 2.564, 4.093], [9.59, 7.314, 4.3], [0.176, 9.183, 4.953], [6.077, 2.922, 8.213], [8.556, 3.76, 8.037], [7.169, 11.015, 3.404], [0.066, 2.571, 1.287], [4.609, 3.76, 1.778], [4.668, 9.351, 1.711], [3.988, 1.967, 9.36], [1.38, 4.562, 2.912]], "Si": [[9.653, 5.881, 10.977], [10.538, 1.138, 1.773], [4.642, 3.464, 8.84], [7.441, 0.872, 2.16], [8.935, 7.461, 5.811], [5.288, 8.313, 0.612], [2.203, 9.061, 7.245], [3.595, 7.602, 9.202], [0.896, 4.03, 4.424], [10.972, 1.166, 4.623], [4.41, 7.591, 6.509], [7.076, 3.571, 7.132], [11.011, 8.064, 3.87], [0.348, 7.959, 0.881], [2.34, 1.797, 9.442], [6.513, 5.945, 5.428], [4.989, 2.41, 2.581], [1.812, 6.133, 2.712], [4.131, 10.367, 5.492], [9.612, 5.195, 8.009], [8.447, 10.84, 8.465], [1.438, 10.602, 0.375], [10.661, 9.869, 6.441], [3.879, 10.627, 2.305], [8.623, 2.734, 9.557], [7.582, 9.89, 0.115], [0.196, 3.28, 10.917]]}}, "structure_relaxed_by_dft": {"cubic_cell_side_angstrom": 11.048, "positions_angstrom": {"Ca": [[6.442, 4.684, 0.671], [5.162, 10.966, 8.499], [10.658, 2.079, 7.341], [4.183, 4.79, 3.884], [3.154, 2.312, 5.978], [1.977, 5.293, 7.389], [3.224, 5.321, 0.276], [7.843, 7.262, 2.484], [8.468, 3.437, 3.948], [7.268, 0.482, 5.514]], "O": [[4.842, 4.481, 10.019], [7.13, 0.305, 0.643], [4.9, 6.357, 5.545], [7.325, 7.323, 5.494], [0.314, 0.262, 5.895], [3.749, 3.909, 7.564], [4.794, 7.327, 8.062], [6.641, 2.347, 2.405], [1.731, 1.817, 7.947], [2.72, 10.249, 6.321], [2.355, 10.625, 1.679], [7.105, 10.497, 7.626], [10.854, 8.531, 2.298], [7.773, 3.32, 10.68], [4.883, 0.52, 6.193], [8.964, 1.449, 2.034], [8.265, 1.36, 8.799], [8.53, 10.01, 9.86], [1.152, 7.002, 3.907], [10.405, 4.368, 4.599], [10.233, 2.588, 9.79], [3.387, 6.26, 2.52], [1.733, 3.058, 10.342], [9.471, 1.63, 4.974], [2.736, 7.623, 6.528], [0.09, 0.547, 3.134], [4.074, 7.702, 10.721], [3.782, 10.453, 3.921], [6.127, 9.227, 10.601], [10.23, 7.37, 10.99], [9.312, 6.253, 6.813], [10.903, 4.821, 11.019], [6.735, 5.186, 4.031], [10.968, 0.097, 0.613], [4.501, 0.977, 1.899], [9.816, 10.854, 7.614], [10.991, 4.468, 7.813], [8.575, 5.639, 1.081], [7.277, 2.716, 5.812], [1.205, 9.017, 0.003], [6.757, 5.1, 6.788], [8.168, 8.994, 1.291], [2.105, 0.39, 10.207], [9.236, 8.912, 6.357], [3.056, 9.069, 8.653], [1.282, 6.675, 1.252], [0.628, 9.08, 7.464], [4.921, 8.955, 5.864], [2.164, 4.483, 5.31], [9.099, 5.758, 9.403], [1.04, 2.368, 4.679], [5.989, 6.994, 1.236], [2.511, 6.402, 9.244], [4.434, 2.563, 4.073], [9.572, 7.314, 4.286], [0.173, 9.19, 4.941], [6.078, 2.905, 8.208], [8.548, 3.73, 8.015], [7.131, 11.013, 3.401], [0.082, 2.562, 1.296], [4.569, 3.758, 1.758], [4.651, 9.324, 1.712], [3.985, 1.975, 9.339], [1.4, 4.571, 2.889]], "Si": [[9.626, 5.865, 10.956], [10.513, 1.128, 1.768], [4.643, 3.466, 8.815], [7.413, 0.879, 2.145], [8.915, 7.451, 5.797], [5.277, 8.277, 0.625], [2.195, 9.04, 7.246], [3.582, 7.565, 9.197], [0.892, 4.032, 4.391], [10.954, 1.163, 4.611], [4.396, 7.564, 6.5], [7.068, 3.548, 7.114], [10.99, 8.071, 3.853], [0.347, 7.949, 0.862], [2.337, 1.801, 9.416], [6.498, 5.926, 5.417], [4.96, 2.406, 2.559], [1.825, 6.151, 2.705], [4.126, 10.346, 5.485], [9.593, 5.176, 7.987], [8.429, 10.801, 8.464], [1.428, 10.576, 0.357], [10.637, 9.863, 6.43], [3.857, 10.598, 2.302], [8.604, 2.72, 9.545], [7.573, 9.849, 0.128], [0.201, 3.272, 10.898]]}}, "run_times": ["melt and quench on the learned potential PET-MAD-S 1.6 (with VASP's single points, to correct its pressure), 6 runs (101 atoms): 3,902 to 9,872 s each on 4 vCPUs (AMD EPYC, Intel Xeon).", "r²SCAN+rVV10 relaxation in VASP, 6 runs (101 atoms): 235 to 771 s each on 16 vCPUs (AMD EPYC, Intel Xeon).", "r²SCAN response to a field in VASP, 4 runs (101 atoms): 751 to 2,010 s each on 16 vCPUs (AMD EPYC, Intel Xeon).", "r²SCAN+rVV10 force constants in VASP, 4 runs (101 atoms): 552 to 826 s each on 16 vCPUs (AMD EPYC).", "r²SCAN+rVV10 elastic constants in VASP, 6 runs (101 atoms): 767 to 1,436 s each on 16 vCPUs (AMD EPYC, Intel Xeon).", "HSE06 levels in VASP, 4 runs (101 atoms): 152 to 303 s each on 16 vCPUs (AMD EPYC, Intel Xeon).", "r²SCAN optical spectrum in VASP, 4 runs (101 atoms): 386 to 849 s each on 16 vCPUs (AMD EPYC, Intel Xeon).", "r²SCAN response to a field in VASP (again, by damped steps, as the Born charges had missed their sum rule), 2 runs (101 atoms): 1,971 to 3,770 s each on 16 vCPUs (AMD EPYC)."]}